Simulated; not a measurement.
{"formula": "NaBa4Am3O12", "space_group": "Im-3m", "property": "refractive index and optical absorption", "method": {"name": "r²SCAN by independent particles, moved to HSE06's gap, without excitons, local fields, phonons or spin–orbit coupling", "program": "dft", "known_error": "We have no test on magnets, and in our tests on 54 other crystals with direct gaps over 1.2 eV, it missed the refractive index measured below the gap by 3% on average."}, "notes": ["Spin–orbit coupling, which is left out, splits a partly filled f shell, and may change the gap and this spectrum markedly.", "The onsets share the error of HSE06's gap. We have no test on such magnets, and in our tests on four magnetic dioxides of actinides HSE06 missed the measured gap by 0.3 eV on average.", "The remaining notes are on the crystal's structure and ground state.", "Nearly all the compounds of Am from which the hull is built are copies of like elements' compounds, so a missing competing phase is likelier than usual.", "A partly filled 5f shell has several states in r²SCAN, and a calculation can end in one that is up to 0.1 eV per atom above the lowest, with another gap and another ranking of the magnetic orders. In our tests against measurement, r²SCAN bound trivalent americium too weakly, by about 0.8 eV for each Am atom, and tetravalent by 0.4. So it can make americium divalent where it really isn't.", "r²SCAN puts the filled 5f levels of americium too high and the empty ones too low, so the real gap may be much wider than r²SCAN's, as it was by 1.5 to 2 eV in our tests of three dioxides.", "With spin–orbit coupling a gap in r²SCAN is usually too narrow, so it needn't be nearer the real one than the gap without.", "r²SCAN can choose the wrong magnetic order, or give one to a crystal that really has none."], "caution": "Some of these results are doubtful; see the notes after them.", "structure": {"cell": {"a": 8.656}, "sites": [["Na", "2a", 0, 0, 0], ["Ba", "8c", 0.25, 0.25, 0.25], ["Am", "6b", 0, 0.5, 0.5], ["O", "12d", 0.25, 0, 0.5], ["O", "12e", 0.2695, 0, 0]], "relaxed_in": "r²SCAN", "starting_structure": "a guess, made by putting other elements into another crystal's structure, with its cell estimated from like compounds, by learned potentials and a fit to DFT's volumes"}, "values": {"refractive_index_at_long_wavelengths": 2.07, "electronic_permittivity": 4.28, "refractive_index_at_589_nm": 2.13, "abbe_number": 23, "onset_of_direct_absorption_at_1_per_μm_eV": 3.28, "onset_above_band_gap_eV": 0.06, "onset_of_direct_absorption_at_10_per_μm_eV": 4.56, "direct_absorption_at_589_nm_per_μm": 0, "efficiency_of_an_ideal_solar_cell_0.5_μm_thick_by_direct_absorption_percent": 1.6}, "ground_state": {"method": "r²SCAN", "program": "dft", "energy_above_hull_meV_per_atom": 0, "magnetic_order": "antiferromagnetic"}, "notes_on_the_results": {"notes": ["Every transition is moved up by 1.83 eV, which makes the least direct gap 3.23 eV, as in HSE06. That is also its band gap, to within 0.02 eV. The calculated cell, of 40 atoms, is nearly 8 copies of a smaller one, whose bands it folds together, so the least direct gap here may be an indirect gap of that smaller cell.", "The transition across r²SCAN's least direct gap is forbidden or nearly so: its Kane energy 2|p|²/m is under 0.01 eV. The first transition at that point whose mean Kane energy is 1 eV or more lies 1.62 eV higher.", "Up to 10 eV, the mean ε₂, smoothed by 0.1 eV, has peaks of 0.48 at 3.4 eV, 3.4 at 5.3 eV, 3.8 at 6.1 eV and 6.3 at 7.1 eV.", "The shift exceeds the gap that it corrects, so the strength of the absorption near the edge is uncertain. Where that absorption is strong, the index is uncertain too, even at long wavelengths. In a magnet one shift for all transitions is crude, and those within an ion's own shell, which colour many such crystals, are missing. With Am, spin–orbit coupling could lower the edge by anything from almost nothing to about 1.2 eV, and no value from this spectrum is corrected for that. If p, d or f levels of Am form a band edge, spin–orbit coupling mixes them, which can brighten a weak or forbidden transition, though not one that parity forbids. r²SCAN misplaces the f levels of Am, so the transitions from or to them are unreliable.", "The remaining notes are on the crystal's structure and ground state.", "The ground state's moments on americium are the spins alone, without the orbital moments that spin–orbit coupling brings. The real moments on americium, and their order, may be quite different, or they may vanish.", "The ground state's band edges weren't searched for again with spin–orbit coupling, so its gap with that may be too wide."]}, "run_times": {"this_property": ["HSE06 single point with band energies, 2 runs (40 atoms, 3×3×3 k-mesh, bands at 3 k-points, spin-polarised): 9.2 to 10 min each on 32 vCPUs (Intel Xeon).", "PBEsol+U single point, 2 runs (40 atoms, 4 k-points, spin-polarised): 20 to 22 s each on 4 vCPUs (Intel Xeon).", "PBEsol+U search for the lowest filling of the orbitals (40 atoms, 4 k-points, spin-polarised, light settings): 32 s on 4 vCPUs (Intel Xeon).", "r²SCAN single point with independent-particle optics, 2 runs (40 atoms, 54 k-points, spin-polarised): 43 s (1 k-point for the optics, 165 empty bands) and 43 min (244 empty bands, k·p interpolation between the k-points) on 16 vCPUs (Intel Xeon).", "Together these used 22 vCPU-hours."]}}